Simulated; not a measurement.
{"formula": "YMg2Au2Ga2", "space_group": "R-3m", "property": "orbital make-up of the electronic states", "method": {"name": "r²SCAN, with Löwdin's projections of the states", "program": "our DFT code", "known_error": "In our tests on 61 crystals, our DFT code and VASP agreed within 0.05 eV on a centre and 1 point on a share nine times in ten, but another choice of orbitals often changes a share by 10 to 60% of itself, and typically moves a centre by 0.1 eV, or by 0.3 for an early metal's d and 0.7 for a metal's p."}, "notes": ["Our DFT code projects the states on free atoms' orbitals, made orthogonal by Löwdin's method, and our own script averages over energy, so counts and shares are approximate.", "A shell's centre is the mean energy of the middle 80% of its filled states, over all its element's atoms, and its marks are the means around their 10% and 90% points. Its count includes its share of the bonds, so a formally empty shell has one too.", "Energies are from the Fermi level, and states are counted down to −12 eV, or −17 for Y 4d, Ga 4s and Ga 4p. A shell may have gaps between its marks, so its centre is a mean and needn't be a level. Weight in a distant band can pull a mark far out, and the centre too.", "Densities of states are of both spins, and are converged to about 5%, except beside narrow peaks and in dips. Those at the Fermi level are averaged over about 0.1 eV, so beside a steep edge they take in its tail.", "The rest of the states lies in shells that aren't named, such as most elements' outer s, or in no orbital, as between the atoms. Most metals' empty p shells aren't projected on, so their neighbours' counts and shares take in part of that weight.", "The d shell of Y is wide enough to take in part of the neighbours' states, so its weight in the filled states and at the Fermi level can be too high.", "These states are calculated without spin–orbit coupling, which would split Au 5d."], "structure": {"cell": {"a": 4.431, "c": 24.609}, "sites": [["Y", "3a", 0, 0, 0], ["Mg", "6c", 0, 0, 0.1338], ["Au", "6c", 0, 0, 0.2489], ["Ga", "6c", 0, 0, 0.4041]], "relaxed_in": "r²SCAN", "starting_structure": "a calculated one from the Alexandria database"}, "values": {"filled_shells": {"Y 4d": {"electrons_per_atom": 2.2, "centre_eV": -2.37, "lower_mark_eV": -6.9, "upper_mark_eV": -0.2}, "Au 5d": {"electrons_per_atom": 9.6, "centre_eV": -5.35, "lower_mark_eV": -6.2, "upper_mark_eV": -4.4}, "Ga 4s": {"electrons_per_atom": 1.4, "centre_eV": -6.63, "lower_mark_eV": -8.8, "upper_mark_eV": -2.2}, "Ga 4p": {"electrons_per_atom": 2.8, "centre_eV": -2.75, "lower_mark_eV": -6.2, "upper_mark_eV": -0.4}}, "states_at_the_fermi_level_per_eV_per_atom": 0.51, "mean_states_per_eV_per_atom_in_ranges_from_the_fermi_level": {"−1.5 to 0 eV": 0.45, "−0.3 to 0 eV": 0.48, "0 to 0.3 eV": 0.5, "0 to 1.5 eV": 0.29}, "shares_at_the_fermi_level_percent": {"Ga 4p": 35, "Y 4d": 33, "Au 5d": 6, "Ga 4s": 1, "the rest": 24}, "states_at_the_fermi_level_per_eV_per_atom_of_its_element": {"Y 4d": 1.2, "Au 5d": 0.1, "Ga 4s": 0.023, "Ga 4p": 0.63}}, "ground_state": {"method": "r²SCAN", "program": "our DFT code", "energy_above_hull_meV_per_atom": 63, "magnetic_order": "none"}, "notes_on_the_results": {"notes": ["Within 1.5 eV of the Fermi level the density of states, per eV and atom and averaged over about 0.1 eV, is highest (0.52) at +0.05 eV. It stays above half of that from −2.68 to +0.68 eV, which reaches beyond those 1.5 eV. Within 1.5 eV of the Fermi level it is lowest (0.14) at +1.00 eV."]}, "run_times": {"this_property": ["Our DFT code, r²SCAN single point with density of states (7 atoms, 9×9×9 k-mesh, 17×17×17 k-mesh for the density of states): 21 s on 16 vCPUs (AMD EPYC)."]}}